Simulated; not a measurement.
{"formula": "La2RuIr3", "space_group": "P6_3/mmc", "property": "relaxed structure and formation energy", "method": {"name": "r²SCAN", "program": "dft", "known_error": "On alloys and other crystals with few anions or none in our tests, it missed measured formation enthalpies by 0.05 eV per atom and volumes by 1.5% on average. Its competing phases and elements may have used any of our builds. Put on one zero, their energies agreed within 0.13 meV per atom in nine of ten, but about one magnetic run in fifty ended in another state."}, "notes": ["A learned potential took the relaxation's first steps, and DFT finished it. No distortion of lower symmetry was looked for, except any that an order of spins or orbitals brings, so the crystal may be unstable against one.", "The values with spin–orbit coupling rest on a further run, with no atom moved. All the others leave it out.", "The hull is built from a list of measured and predicted phases of these elements, in the same method. Most of those were relaxed by a learned potential and then loosely by DFT, which in a few left the potential's cell as it was.", "In our tests the cohesive energies of 22 transition metals missed by 0.4 eV per atom on average, and a compound carries its elements' errors in proportion.", "The states at the Fermi level are averaged over about 0.1 eV.", "The formation energy is relative to double hcp La, hcp Ru and fcc Ir.", "Our list of phases has no other structure of this formula, so none was compared."], "structure": {"cell": {"a": 5.454, "c": 8.843}, "sites": [["La", "4f", "1/3", "2/3", 0.069], ["Ru", "2a", 0, 0, 0], ["Ir", "6h", 0.8332, 0.6664, 0.25]], "relaxed_in": "r²SCAN", "before_relaxation": {"source": "a guess, made by putting other elements into a known structure and scaling its cell", "space_group": "P6_3/mmc", "cell": {"a": 5.515, "c": 8.948}, "sites": [["La", "4f", "1/3", "2/3", 0.0661], ["Ru", "2a", 0, 0, 0], ["Ir", "6h", 0.8303, 0.6606, 0.25]]}}, "values": {"formation_energy_eV_per_atom": -0.615, "energy_above_hull_meV_per_atom": 43, "cohesive_energy_eV_per_atom": 6.54, "band_gap_eV": 0.0, "states_at_fermi_level_per_eV_per_atom": 0.53, "unenhanced_sommerfeld_coefficient_mJ_per_K2_per_mol_of_atoms": 1.24, "density_g_per_cm3": 13.93, "volume_Å3_per_atom": 18.98, "magnetic_order": "none", "formation_energy_with_spin_orbit_eV_per_atom": -0.612, "band_gap_with_spin_orbit_eV": 0.0, "states_at_fermi_level_with_spin_orbit_per_eV_per_atom": 0.62, "dimensions_of_bonding": 3, "is_polar": false, "nearest_neighbours_Å": {"Ru–Ir": 2.71, "La–Ir": 3.16}, "neighbours": {"La": "9 Ir (6 at 3.16 and 3 at 3.23 Å), 4 La (1 at 3.20 and 3 at 3.38 Å) and 3 Ru at 3.21 Å", "Ru": "6 Ir at 2.71 Å and 6 La at 3.21 Å [icosahedron]", "Ir": "2 Ru at 2.71 Å, 4 Ir at 2.73 Å and 6 La (4 at 3.16 and 2 at 3.23 Å) [icosahedron]"}, "lowest_mixture_of_other_formulas": [{"formula": "LaIr2", "space_group": "Fd-3m", "share_of_atoms": 0.5, "formation_energy_eV_per_atom": -0.781, "structure_is_from": "the Materials Project"}, {"formula": "LaIr", "space_group": "P6_3/mmc", "share_of_atoms": 0.333, "formation_energy_eV_per_atom": -0.8, "structure_is_from": "Alexandria"}, {"formula": "Ru", "share_of_atoms": 0.167}], "energy_above_that_mixture_meV_per_atom": 43}, "notes_on_the_results": {"notes": ["No lower state came from starting with parallel or opposed spins."]}, "run_times": {"relaxation_and_ground_state": ["The learned potential PET-MAD, first guess at the structure, which DFT may not use (12 atoms): 12 s on 4 vCPUs (Intel Xeon).", "r²SCAN single point, 8 runs (12 atoms): from 7 s (192 k-points, light settings) to 20 s (196 k-points, spin-polarised, light settings) on 4 vCPUs (AMD EPYC), summing to 2.0 min.", "r²SCAN single point, 3 runs (24 atoms, spin-polarised, light settings): from 21 s (98 k-points) to 32 s (96 k-points) on 16 vCPUs (AMD EPYC), summing to 81 s.", "r²SCAN relaxation (12 atoms, 245 k-points, 5 steps): 8 s on 16 vCPUs (AMD EPYC).", "r²SCAN single point with band energies (12 atoms, 245 k-points, bands at 95 k-points): 10 s on 16 vCPUs (AMD EPYC).", "r²SCAN single point with density of states (12 atoms, 108 k-points, 864-point k-mesh for the density of states): 24 s on 4 vCPUs (AMD EPYC).", "r²SCAN+SOC single point with density of states (12 atoms, 108 k-points, 864-point k-mesh for the density of states): 26 s on 16 vCPUs (AMD EPYC).", "Together these used 44 vCPU-minutes."]}}